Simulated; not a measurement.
{"formula": "LiTaO3", "space_group": "R3c", "property": "point defect", "of": {"defect": "interstitial Cl"}, "method": {"name": "DD-RSH-CAM supercell at one k-point, with the atoms relaxed from where r²SCAN left them after a search in PBEsol, and corrected for its size, with r²SCAN's changes of energy in a larger supercell of 190 atoms", "program": "VASP 6.6.1, with our DFT code for the band gap and the permittivities, and pydefect 0.10.1 for the correction", "known_error": "This sort of defect wasn't checked systematically, but donors' levels deeper than 0.1 eV were 0.4 eV from measured ones on average, and anion vacancies' 0.2 eV; those tests had no larger supercell and no relaxation in the hybrid. This method failed a later check on impurities of many sorts, though it would have passed without the cases in Ge. It missed 6 of 24 measured levels, and we allowed at most a fifth. With each missed one put at a band edge, it was off by 19% of the gap on average, and a guess of mid-gap by 28%. That leaves out 82 more, which it hadn't settled or hadn't been run for. Of the 17 in hosts other than Ge it missed 3, and was off by 14%, against that guess's 25%."}, "notes": ["Charges from +5 to −1 were calculated, in a supercell of 80 atoms whose images lie 10.3 Å apart. There, at one mean-value k-point, away from Γ, VASP relaxed 34 defect structures with PBEsol, and then, with r²SCAN, the best at each charge that the defect held. A relaxation stops, often at its first step in the second functional, once it is predicted to gain under 4 meV more in the first or 8 meV in the second, and that gain is counted. One that runs out of steps may have up to 50 meV left. The size correction (after Kumagai and Oba) uses a static permittivity of 33 to 39 by axis.", "The remaining notes are on the crystal's structure and ground state.", "In a wide-gap oxide of Ti, V, Nb, Ta, Mo or W, the gap in r²SCAN is typically 0 to 15% below the measured edge of absorption, by our tests.", "With spin–orbit coupling a gap in r²SCAN is usually too narrow, so it needn't be nearer the real one than the gap without."], "caution": "Some of these results are doubtful; see the notes after them.", "values": {"host_band_gap_eV": 6.68, "stable_charges": null, "transition_levels": [{"charges": "+5/+3", "above_valence_band_eV": null, "below_conduction_band_eV": null}, {"charges": "+3/+2", "above_valence_band_eV": null, "below_conduction_band_eV": null}, {"charges": "+2/+1", "above_valence_band_eV": 2.6, "below_conduction_band_eV": 4.09}, {"charges": "+1/-1", "above_valence_band_eV": 3.5, "below_conduction_band_eV": 3.19}]}, "structure": {"cell": {"a": 5.136, "c": 13.8}, "sites": [["Li", "6a", 0, 0, 0], ["Ta", "6a", 0, 0, 0.2168], ["O", "18b", 0.0471, 0.3437, 0.2856]], "relaxed_in": "r²SCAN", "starting_structure": "a measured one from the Crystallography Open Database"}, "ground_state": {"method": "r²SCAN", "program": "our DFT code", "energy_above_hull_meV_per_atom": 0, "magnetic_order": "none"}, "notes_on_the_results": {"notes": ["VASP then relaxed the perfect cell and seven of the defect's structures in DD-RSH-CAM, on the same lattice. The perfect cell's atoms moved by up to 0.04 Å, which gained 0.32 eV, and the defect's structures were given the same moves beforehand. The valence-band top is the perfect cell's highest level, moved by r²SCAN's step from its k-point to the true top. The gap of 6.68 eV is DD-RSH-CAM's by our DFT code on r²SCAN's structure, plus the 0.10 eV by which relaxing widened it at the cell's k-point. These values leave out spin–orbit coupling, which narrows the ground state's gap by 0.13 eV. DD-RSH-CAM's share of exact exchange falls from 100% at short range to 22% at long range, which is the inverse of the crystal's electronic permittivity, and is half way between at 0.3 Å. Where a band edge is made of d levels whose shell isn't full, DD-RSH-CAM's gap can be far too wide: by 1 to 3 eV in the monoxides from MnO to NiO (Liu et al., 2020, J. Phys.: Condens. Matter 32, 015502). In our tests it is 0.7 eV too wide in TiO₂, whose shell is empty, and in LiCoO₂, whose cobalt has no moment, it is 6.5 eV where HSE06 gives 4.2.", "The study in r²SCAN has these doubts. The closed shell at a charge of +3 came out unstable beside a stable open one, from whose structure it wasn't started. So a lower form or spin of it may have been missed, and its energy and levels aren't settled. The hybrid started only from its structures, so a level beside a charge of +3 isn't settled here either.", "With r²SCAN, VASP also relaxed the states that are stable or nearly so in a larger supercell, of 190 atoms whose images lie 13.7 Å apart, and corrected them likewise. That changed their energies by +0.38 eV at +5, +0.20 eV at +4, +0.04 eV at +3, −0.02 eV at +2, −0.05 eV at +1, −0.14 eV at 0 and −0.15 eV at −1. DD-RSH-CAM wasn't run in that cell, and its energies at those charges are given the same changes. A still larger cell might move a level by up to as much again, either way.", "As the Fermi level rises through the gap, the defect's charge seems to go from +5 to +3, then +2, then +1, then −1. (+5/+3) isn't settled, and came out 2.25 eV above the valence-band top and 4.44 eV below the conduction-band bottom. It takes more than one electron at once (negative U), and there the charge +4 lies 0.25 eV higher. (+3/+2) isn't settled, and came out 2.30 eV above the valence-band top and 4.38 eV below the conduction-band bottom. (+2/+1) lies 2.60 eV above the valence-band top and 4.09 eV below the conduction-band bottom. (+1/−1) lies 3.50 eV above the valence-band top and 3.19 eV below the conduction-band bottom. It takes more than one electron at once (negative U), and there the charge 0 lies 0.35 eV higher.", "Counting from the valence-band top, the study from r²SCAN's energies, in HSE06's gap of 5.4 eV, has (+5/+2) at 1.24 eV; (+2/+1) at 2.10 eV; (+1/−1) at 2.59 eV. That puts (+5/+2) 4.15 eV, (+2/+1) 3.29 eV and (+1/−1) 2.80 eV below HSE06's conduction-band bottom. Not all of that study's levels are settled.", "At a charge of −1, it has 2 Li at 2.11 to 2.67 Å, 2 O at 2.41 to 2.56 Å and 3 Ta at 2.42 to 2.99 Å, and one O atom has moved 1.5 Å away from it. At a charge of +1, it has 1 O at 1.61 Å, and one Li atom has moved 1.2 Å away from it. At a charge of +2, with one unpaired electron and 76% of the atoms' spin on one O and one Cl, it has 1 O at 1.61 Å, and one Li atom has moved 3.1 Å away from it. At a charge of +3, it has 2 O at 1.55 Å. At a charge of +5, it has 3 O at 1.50 Å, and 2 Li atoms have moved 0.9 to 1.0 Å off their sites.", "The defect's own relaxation in DD-RSH-CAM gained 0.27 eV at +5, 0.39 eV at +4, 0.23 eV at +3, 0.24 eV at +2, 0.31 eV at +1, 0.06 eV at 0 and 0.08 eV at −1.", "The following capture's numbers are only for information, and aren't settled, since one of its two states isn't counted as stable. At a charge of 0 the defect can capture an electron from the conduction-band bottom, which frees 3.54 eV. The atoms then move, by 3.6 amu^½ Å in mass-weighted distance, and give 1.70 eV to phonons, so the emission peaks at 1.84 eV. Of that relaxation, 0.39 eV is the correction for the cell's size, mostly for the ions' polarisation beyond it. The motion and its forces are only those within the cell. By the forces that set off that motion, the phonons' mean energy is 55 meV, and so the Huang–Rhys factor is 31. That makes the band 0.72 eV wide at half its height in the cold, and 0.81 eV at 300 K. The two states' parabolas cross 0.50 eV up, which is the classical barrier to capture without light. Any error in DD-RSH-CAM's gap passes into these energies. This capture is at the level (0/−1), 3.14 eV above the valence-band top and 3.54 eV below the conduction-band bottom. That isn't among the levels above, since the state at a charge of 0 misses being stable by 0.35 eV where it comes nearest. In that state, with one unpaired electron and 67% of the atoms' spin on one O, it has 1 Li at 2.13 Å, 2 O at 2.14 to 2.59 Å and 2 Ta at 2.44 to 2.61 Å, and one O atom has moved 1.3 Å away from it.", "At a charge of +5 the correction for the cell's size is 2.6 eV. It takes the charge as a point, and hasn't been tested here at so high a charge, so what rests on that state is less sure than usual. The search stops at a charge of +5, though the defect has more electrons to lose. So a level may be missing where the Fermi level is low.", "Each charge's spin was chosen at a k-point that splits degenerate levels, and in PBEsol unless another came close there, so a higher one may be the true one. Only its likeliest places were calculated, so a lower one may have been missed. At a charge of +2 it has pushed one Li so far that it may have taken that atom's site, and left that atom as the interstitial. The two may then cost less apart. Only the nearest neighbours are listed, so longer bonds may be left out.", "This defect has no settled list of stable charges in r²SCAN, HSE06 or DD-RSH-CAM, so the functionals aren't compared on those, or on whether it has donor or acceptor levels. Of the levels that can be compared, (+1/−1) differs most: r²SCAN, HSE06 and DD-RSH-CAM put it 48%, 48% and 52% of the way up their gaps, and differ by 4% of the gap. Levels that aren't settled in r²SCAN, HSE06 or DD-RSH-CAM are left out of this comparison, and the functionals may differ more on those. These results aren't independent: each hybrid starts from r²SCAN's structures and spins and tries no other charge, and r²SCAN takes HSE06's band edges.", "The remaining notes are on the crystal's structure and ground state.", "Learned potentials relaxed some other structures of this formula and put them higher, and DFT didn't calculate them, so one may still be lower."]}, "run_times": {"this_property": ["Our DFT code, r²SCAN DFPT permittivity and Born charges with their ground state (10 atoms, 108 k-points, further k-points of its own for the field's response): 15 s on 4 vCPUs (AMD EPYC 7R43).", "Our DFT code, RPA@r²SCAN dielectric matrix at one q-point with its ground state (10 atoms, 4 k-points, 943 empty bands, 150 eV screening cutoff): 4 s on 16 vCPUs (AMD EPYC).", "Our DFT code, DD-RSH-CAM single point (10 atoms, 4×4×4 k-mesh): 23 s on 16 vCPUs (Intel Xeon).", "Our DFT code, DD-RSH-CAM's screened stand-in single point with band energies (10 atoms, 4×4×4 k-mesh, bands at 3 k-points): 14 s on 16 vCPUs (AMD EPYC).", "Our DFT code, r²SCAN single point (10 atoms, 108 k-points): 4 s on 4 vCPUs (Intel Xeon 6975P-C).", "Our DFT code, HSE06 single point with band energies (10 atoms, 4×4×4 k-mesh, bands at 3 k-points): 14 s on 16 vCPUs (Intel Xeon).", "Our DFT code, r²SCAN single point with band energies (10 atoms, 6×6×6 k-mesh, bands at 4 k-points): 6 s on 4 vCPUs (AMD EPYC 9R45).", "Our DFT code, r²SCAN DFPT Γ-point phonons, permittivity and Born charges with their ground state (10 atoms, 108 k-points, further k-points of its own for the field's response): 42 s on 4 vCPUs (Intel Xeon Platinum 8259CL).", "pydefect, finite-size charge corrections, 54 runs: 1 to 4 s each on 4 vCPUs (AMD EPYC), summing to 2.3 min.", "Its runs, timed or not, include those on the perfect crystal, and the semilocal search for the defect's structures."]}}